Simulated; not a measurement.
{"material": "amorphous Zr₆₂N₃₈", "nominal_atomic_percent": {"N": 38.0, "Zr": 62.0}, "how_its_cells_were_made": "The learned potential PET-MAD-S 1.6 cooled 6 melts of about 100 atoms (starting temperature 3600 to 3900 K) at 240 to 770 K/ps, with its pressure corrected to DFT's, to 45% of their starting temperature, and then to 300 K in a few ps. VASP, in r²SCAN at one k-point, without spin, then relaxed each glass's atoms and volume at 0 K. Springs keep nitrogen atoms from pairing while a cell is hot, so a real melt might lose that nitrogen as gas. So fast a quench leaves more disorder than a real glass has, and the composition may really crystallise or unmix.", "cell": "Number 4 of 4. One cell's values scatter about the glass's.", "atoms_in_the_cell": {"N": 38, "Zr": 62}, "structure": {"method": "A learned potential's quench, relaxed in r²SCAN by VASP.", "cubic_cell_side_angstrom": 11.684, "positions_angstrom": {"N": [[1.2, 2.58, 5.09], [3.38, 0.39, 4.32], [2.54, 3.88, 2.63], [11.29, 0.93, 2.69], [5.52, 1.94, 8.88], [11.46, 4.69, 6.77], [6.43, 0.36, 4.13], [7.32, 3.75, 6.35], [9.06, 9.44, 0.25], [11.12, 2.82, 10.59], [7.87, 3.03, 3.4], [7.17, 3.28, 10.74], [5.71, 5.87, 9.74], [3.29, 3.9, 8.77], [7.38, 1.58, 1.15], [7.28, 0.63, 7.12], [2.43, 9.66, 3.2], [4.24, 7.91, 5.18], [10.66, 11.18, 9.28], [3.52, 1.89, 6.59], [7.22, 6.08, 2.53], [7.32, 8.97, 5.14], [1.97, 1.84, 10.68], [8.51, 4.95, 8.49], [4.73, 10.46, 7.08], [7.36, 9.31, 8.4], [0.81, 11.08, 0.71], [2.57, 9.54, 10.69], [1.76, 9.96, 6.4], [11.39, 0.44, 6.83], [6.42, 9.54, 1.99], [0.53, 5.88, 11.22], [11.61, 7.77, 5.97], [2.94, 7.42, 0.82], [9.45, 5.84, 4.61], [7.76, 0.21, 10.23], [5.1, 3.77, 4.42], [11.46, 5.09, 2.55]], "Zr": [[5.78, 8.5, 6.7], [9.28, 4.84, 6.43], [2.01, 7.38, 10.47], [6.19, 7.98, 9.71], [9.38, 7.89, 5.33], [10.6, 7.49, 11.16], [3.4, 1.7, 8.83], [3.76, 6.0, 8.48], [5.12, 0.44, 5.8], [7.49, 11.05, 0.68], [3.06, 2.67, 0.87], [4.56, 10.8, 2.55], [1.79, 0.56, 6.18], [4.67, 4.79, 2.58], [4.27, 5.8, 5.4], [10.46, 3.98, 8.93], [0.0, 6.62, 7.84], [11.48, 9.94, 7.33], [10.48, 10.39, 1.62], [7.35, 3.99, 1.28], [6.19, 11.25, 8.72], [6.58, 5.63, 7.66], [8.97, 2.01, 10.99], [0.5, 3.09, 3.05], [5.13, 3.31, 6.71], [0.54, 9.11, 4.31], [6.19, 7.83, 3.58], [0.44, 1.19, 9.07], [1.69, 5.61, 1.53], [9.47, 6.29, 2.58], [9.45, 0.68, 7.92], [4.64, 6.27, 0.05], [7.49, 2.8, 8.4], [10.74, 4.43, 0.47], [3.47, 9.91, 5.15], [8.8, 7.36, 8.31], [8.9, 10.06, 9.88], [4.61, 9.12, 0.16], [1.72, 9.16, 1.24], [6.08, 2.0, 2.89], [2.15, 7.72, 6.46], [3.08, 9.97, 8.52], [11.1, 2.52, 6.26], [3.21, 2.63, 4.33], [7.63, 7.96, 0.84], [3.3, 7.64, 3.11], [7.9, 5.33, 10.44], [0.39, 10.08, 10.41], [1.62, 4.06, 10.29], [0.22, 1.5, 0.47], [5.11, 3.85, 10.08], [9.27, 1.71, 2.36], [7.99, 1.84, 5.34], [7.75, 10.52, 3.63], [8.14, 10.29, 6.61], [2.87, 11.6, 11.38], [1.88, 3.91, 7.0], [7.09, 4.79, 4.36], [0.01, 5.86, 4.71], [1.62, 0.04, 2.83], [5.92, 1.4, 11.19], [10.6, 11.68, 4.64]]}}, "density": {"method": "The volume that VASP's r²SCAN gave after the learned potential's quench.", "known_error": "Against 31 measured amorphous metals it was 3% high on average, and its root-mean-square error in a change was 9%.", "g_per_cm3": 6.44}, "resistivity": {"method": "Calculated by the Kubo–Greenwood formula, in r²SCAN without spin, by our plane-wave PAW DFT code, at 500 eV on a shifted 3×3×3 mesh. The formula's delta function is broadened to a half-width of 0.1 eV at 1/e of its height. The conductivity is averaged over the axes. The structure is VASP's relaxed one, with no thermal motion, so the temperature enters only by the Fermi function. Spin–orbit coupling, localisation beyond the cell, and a real sample's impurities, voids and surfaces are left out.", "known_error": "It narrowly missed our bar on 93 measured amorphous metals with under 40% of Mn, Fe and Co. It was about 10% low on average, and the root-mean-square error of the logarithm was 26% (32% among films), against 53% for one constant. By a split made afterwards, the 71 that are based on transition metals give 21% against 28%, with 83% of clearly different pairs in the right order, where our bar is 85%. All ten that measure over 300 µΩ cm came out at 0.4 to 0.7 of that. Only one of the 93 held nitrogen, and none was a boride or phosphide of an early transition metal.", "at_300_k_microohm_cm": 258.0, "at_other_broadenings_microohm_cm": {"0.05 eV": 252.0, "0.2 eV": 258.0, "0.4 eV": 249.0}, "notes_on_the_results": {"cautions": ["The ten checked alloys that were calculated at over 200 µΩ cm came out at 0.5 to 1.4 of their measured values, and mostly too low."]}}, "density_of_states": {"method": "Our sums over the same levels, in r²SCAN without spin, by our plane-wave PAW DFT code, each broadened by exp(−x²/s²) with s = 0.15 eV, and counting both spins.", "known_error": "It wasn't checked against measurements. A measured Sommerfeld coefficient is larger than the bare one, by the electrons' coupling to vibrations and spins.", "at_the_fermi_level_per_ev_and_atom": 0.49}, "run_times": ["r²SCAN ground state and Kubo–Greenwood sums in our DFT code (100 atoms): 165 s on 16 vCPUs (AMD EPYC)."]}